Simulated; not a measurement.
{"formula": "TlYIn2Br6", "space_group": "R3", "property": "relaxed structure and formation energy", "method": {"name": "r²SCAN+rVV10", "program": "our DFT code"}, "notes": ["A learned potential took the relaxation's first steps, and DFT finished it. No distortion of lower symmetry was looked for, except any that an order of spins or orbitals brings, so the crystal may be unstable against one.", "The values with spin–orbit coupling rest on a further run, with no atom moved. All the others leave it out. In our tests on six compounds, our DFT code and VASP differed by 0.01 eV per atom on average in the coupling's effect on the formation energy.", "The hull is built from a list of measured and predicted phases of these elements, in the same method. Most of those were relaxed by a learned potential and then loosely by DFT, which in a few left the potential's cell as it was.", "In our tests the cohesive energies of 22 transition metals missed by 0.4 eV per atom on average, and a compound carries its elements' errors in proportion.", "Without spin–orbit coupling, which lowers free atoms of Tl, Pb, Bi and Po, the cohesive energy is too high.", "A label such as In1 counts that element's sites, in the structure's order.", "Our list of phases has no other structure of this formula, so none was compared.", "The gap of a halide in r²SCAN+rVV10 is typically 25 to 35% too narrow, by our tests.", "With spin–orbit coupling a gap in r²SCAN+rVV10 is usually too narrow, so it needn't be nearer the real one than the gap without."], "caution": "Some of these results are doubtful; see the notes after them.", "structure": {"cell": {"a": 8.284, "c": 17.679}, "sites": [["Tl", "3a", 0, 0, 0], ["Y", "3a", 0, 0, 0.4716], ["In", "3a", 0, 0, 0.2366], ["In", "3a", 0, 0, 0.7619], ["Br", "9b", 0.017, 0.4108, 0.2165], ["Br", "9b", 0.0731, 0.6662, 0.0361]], "relaxed_in": "r²SCAN+rVV10", "before_relaxation": {"source": "a calculated one from the Alexandria database", "space_group": "R3", "cell": {"a": 8.131, "c": 20.971}, "sites": [["Tl", "3a", 0, 0, 0], ["Y", "3a", 0, 0, 0.4906], ["In", "3a", 0, 0, 0.2891], ["In", "3a", 0, 0, 0.798], ["Br", "9b", 0.0225, 0.3991, 0.2285], ["Br", "9b", 0.0676, 0.6808, 0.072]]}}, "values": {"formation_energy_eV_per_atom": -1.304, "energy_above_hull_meV_per_atom": 60, "cohesive_energy_eV_per_atom": 3.39, "band_gap_eV": 3.1, "gap_is_direct": false, "least_direct_gap_eV": 3.18, "density_g_per_cm3": 4.75, "volume_Å3_per_atom": 35.03, "magnetic_order": "none", "formation_energy_with_spin_orbit_eV_per_atom": -1.281, "band_gap_with_spin_orbit_eV": 2.91, "least_direct_gap_with_spin_orbit_eV": 2.97, "dimensions_of_bonding": 3, "is_polar": true, "nearest_neighbours_Å": {"Y–Br": 2.78, "Tl–Br": 3.18, "In–Br": 3.19}, "neighbours": {"Tl": "6 Br (3 at 3.18 and 3 at 3.35 Å)", "Y": "6 Br (3 at 2.78 and 3 at 2.81 Å) [YBr₆ octahedron, angles 83 to 97°]", "In1": "6 Br (3 at 3.19 and 3 at 3.35 Å)", "In2": "6 Br (3 at 3.28 and 3 at 3.40 Å)", "Br1": "1 Y at 2.78 Å, 1 Tl at 3.35 Å and 2 In at 3.35 and 3.40 Å", "Br2": "1 Y at 2.81 Å, 1 Tl at 3.18 Å and 2 In at 3.19 and 3.28 Å"}, "lowest_mixture_of_other_formulas": [{"formula": "YIn2Br5", "space_group": "Pnma", "share_of_atoms": 0.4, "formation_energy_eV_per_atom": -1.453, "structure_is_from": "Alexandria"}, {"formula": "Tl2YBr5", "space_group": "Pnma", "share_of_atoms": 0.4, "formation_energy_eV_per_atom": -1.586, "structure_is_by_analogy": true}, {"formula": "InBr", "space_group": "Cmcm", "share_of_atoms": 0.2, "formation_energy_eV_per_atom": -0.741, "structure_is_from": "the Materials Project"}], "energy_above_that_mixture_meV_per_atom": 60}, "notes_on_the_results": {"notes": ["The crystal's relaxation moved far from the starting structure.", "Through its 6 Br, Tl shares a face with 1 In, edges with 3 In, and corners with 6 Y and 3 In. Through its 6 Br, Y shares a face with 1 In, edges with 3 In, and corners with 6 Tl and 3 In. Through its 6 Br, In1 shares a face with 1 Y, edges with 3 Tl, and corners with 3 Y and 6 In (In–Br–In 106 to 130°). Through its 6 Br, In2 shares a face with 1 Tl, edges with 3 Y, and corners with 3 Tl and 6 In (In–Br–In 106 to 130°).", "The formation energy is relative to hcp Tl, hcp Y (ferromagnetic in r²SCAN+rVV10, unlike the real metal; the moments lower that metal by about 40 meV per Y atom), fcc In and solid Br₂.", "No moments survive from a start with parallel spins.", "The band gap is indirect, from the zone-boundary point k = (0, 0, 1.5) to a point near k = (0.44, −0.22, 1.33). The least direct gap lies at a point near k = (0.32, −0.07, 1.43). Here k is in the reciprocal axes of the conventional cell."], "on_the_method": {"known_error": "On compounds with a large volume per atom in our tests, it missed measured formation enthalpies by 0.06 eV per atom and volumes by 1.7% on average. Its competing phases and elements may have used any of our builds. Put on one zero, their energies agreed within 0.13 meV per atom in nine of ten, but about one magnetic run in fifty ended in another state."}}, "run_times": {"relaxation_and_ground_state": ["The learned potential PET-MAD, first guess at the structure, which DFT may not use (10 atoms): 9 s on 4 vCPUs (AMD EPYC).", "Our DFT code, r²SCAN+rVV10 single point, 2 runs (10 atoms, 3×3×3 k-mesh): 7 s and 19 s (spin-polarised) on 4 vCPUs (Intel Xeon).", "Our DFT code, r²SCAN+rVV10 relaxation, 2 runs (10 atoms, 3×3×3 k-mesh): 11 s (2 steps) and 28 s (9 steps) on 4 vCPUs (Intel Xeon).", "Our DFT code, r²SCAN+rVV10 relaxation (10 atoms, 5×5×5 k-mesh, 2 steps): 13 s on 16 vCPUs (Intel Xeon).", "Our DFT code, r²SCAN+rVV10 single point with band energies (10 atoms, 3×3×3 k-mesh, bands at 48 k-points): 7 s on 16 vCPUs (Intel Xeon).", "Our DFT code, r²SCAN+rVV10 single point with band energies, 2 runs (10 atoms, 3×3×3 k-mesh): 13 s (bands at 15 k-points) and 18 s (bands at 33 k-points) on 4 vCPUs (Intel Xeon).", "Our DFT code, r²SCAN+rVV10+SOC single point with band energies, 2 runs (10 atoms, 3×3×3 k-mesh): 9 s (bands at 12 k-points) and 14 s (with a search for the band edges over many further k-points) on 16 vCPUs (Intel Xeon).", "Together these used 18 vCPU-minutes."]}}